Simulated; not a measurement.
{"material": "amorphous SiO₂/largely crystalline HfO₂ with an oxide layer of 75% Li and 25% Th", "family": "dipole layers between amorphous silica and largely crystalline hafnia", "design": {"dopant": "Th", "codopant": "Li", "share": 75}, "added_cations_1e14_per_cm2": {"Li": 5.44, "Th": 1.81}, "method": "Learned potentials made this structure. NEP89 quenched the two films, and PET-MAD relaxed them, and then, with every mass set to 25 u, melted the middle of the stack at 5000 K, held it at 3200 K for 4.5 ps, cooled it to 1400 K in 9 ps and then to 100 K, and relaxed it. r²SCAN at 500 eV (PAW, Γ point, dipole correction) then relaxed it for up to 12 steps, towards 0.12 eV/Å. Atoms tagged 0 stayed where the potentials put them, and those tagged 2 moved as one body. The undoped stacks' and crystalline oxides' values were calculated beforehand in the DFT code, with the same PAW files. A threshold shift is the vacuum step of a blank, which is the same stack with a layer of HfO₂, less this stack's.", "check_against_measurements": "This method missed its check: for six elements, differences between mean shifts were 0.32 V off, where 0.25 was allowed and predicting no change gives 0.44. That supports a large change's direction, and not its size. The other quantities are unchecked. No measured shift was compared for Li. No measured shift was compared for Th.", "limits": "There is no silicon channel, gate metal or fixed charge, and the layer was put at the interface by hand. The potentials have no explicit long-range electrostatics. PET-MAD's energies favour large dipoles more than r²SCAN's do, so it probably exaggerates differences between layers. The slab's free faces can set its gap. The melt's height is fixed by an assumed volume for each oxide, which the added thickness mostly repeats.", "note": "This is one small glass. Its step scatters from glass to glass by 0.6 to 1.2 V, depending on the layer, so only the mean of many is a prediction. A state's shares are as the DFT code divides it among the atoms, and another division would give other shares.", "zero_of_the_shifts": "The blank only adds HfO₂ to HfO₂, which should shift nothing, yet its vacuum step lies 0.26 ± 0.05 V from that of the stack with no layer, for an unknown cause. So the zero of these shifts is unsure by about that much, and those from the blank were mostly more negative than the measured ones.", "threshold_shift_of_all_cells_V": {"mean": -0.895, "standard_error": 0.072, "cells": 128, "mean_from_the_stack_with_no_layer": -0.631}, "r2SCAN": {"vacuum_step_hafnia_less_silica_eV": -0.122, "slab_gap_eV": 4.359, "highest_filled_state_shares": {"O": 0.95, "Si": 0.0, "Hf": 0.05, "Th": 0.0, "Li": 0.0}, "lowest_empty_state_shares": {"O": 0.6, "Si": 0.16, "Hf": 0.21, "Th": 0.01, "Li": 0.03}, "threshold_shift_V": -0.611, "largest_force_left_eV_per_angstrom": 0.097, "dopants": {"Li": {"effective_coordination_number": 3.42, "oxygen_bond_angstrom": 2.024, "share_of_its_oxygens_on_Si": 0.62, "share_of_its_oxygens_on_Hf": 0.76}, "Th": {"effective_coordination_number": 5.41, "oxygen_bond_angstrom": 2.305, "share_of_its_oxygens_on_Si": 0.08, "share_of_its_oxygens_on_Hf": 0.92}}, "Si_O_Si_bridges": 41, "oxygens_on_one_Si": 14, "O_O_bonds": 0}, "structure_from_the_learned_potentials": {"cell_angstrom": [10.5, 10.5, 28.0], "elements": "O O Si O O O O O O O Si O O O Si Si O O Si Si O O Si Si O O Si O Si Si O Si Si Si Si Si O Si Si O Si O Si O O O O O Si O O O O O O Si O O O O O O O Si O O Si O O O O O O Hf Hf Hf O O O Hf O O O O O Hf O O O Hf Hf Hf O O O Hf O O O O O Hf O O O O O O O Hf O O O O Hf O Hf O O Hf Hf O O O Hf O O O O O Hf O Hf Hf Hf Hf O Hf O O O Hf O Hf O Th O Li Li Li Li Th O O Li O O Li O", "tags": "101000101101001011110110100000111000111111111010111100001000001000010111221122212111221111121222212112122121221211111212211122222221111211122221111111111111111", "positions_angstrom": [[8.654, 8.977, 10.175], [10.096, 2.97, 6.268], [1.616, 9.601, 11.368], [10.276, 7.886, 8.392], [8.275, 9.634, 7.748], [0.673, 5.413, 7.51], [8.892, 2.264, 11.142], [6.567, 9.819, 5.603], [0.98, 6.281, 9.943], [4.603, 5.036, 13.967], [7.968, 6.648, 6.617], [4.417, 2.958, 16.449], [10.433, 0.871, 7.813], [6.603, 4.826, 8.61], [4.221, 0.667, 12.611], [10.237, 1.318, 6.258], [6.954, 6.061, 13.488], [1.974, 2.91, 14.883], [4.534, 2.692, 10.43], [1.974, 6.502, 11.173], [8.426, 7.992, 5.762], [1.573, 1.806, 9.617], [5.398, 6.512, 13.727], [3.906, 7.888, 8.168], [1.997, 8.055, 11.582], [9.047, 0.356, 5.634], [1.273, 0.52, 8.644], [5.052, 3.951, 6.788], [8.095, 9.594, 6.136], [8.754, 8.41, 8.7], [3.438, 6.006, 10.675], [4.7, 7.016, 10.832], [1.59, 2.699, 10.98], [2.573, 0.771, 6.104], [4.541, 2.48, 7.239], [5.128, 10.182, 6.269], [1.467, 0.409, 14.733], [1.076, 1.833, 14.045], [9.107, 9.204, 11.722], [5.315, 10.083, 13.122], [6.702, 4.9, 10.19], [4.776, 7.314, 12.413], [0.71, 5.975, 13.865], [1.621, 5.684, 12.517], [7.827, 8.46, 15.126], [2.347, 10.496, 7.54], [4.206, 1.873, 13.69], [4.578, 6.407, 8.019], [9.404, 3.547, 10.307], [0.431, 3.817, 10.84], [6.152, 6.362, 10.564], [5.704, 3.753, 10.772], [7.896, 7.128, 8.187], [5.435, 1.147, 6.95], [3.135, 2.264, 6.443], [9.962, 4.317, 7.231], [4.883, 1.271, 11.182], [4.354, 2.448, 8.845], [2.32, 7.533, 7.929], [6.473, 6.124, 6.26], [8.878, 5.3, 6.507], [1.109, 0.936, 5.423], [4.367, 8.238, 9.749], [0.96, 6.769, 8.404], [9.624, 3.639, 8.678], [4.681, 8.892, 7.154], [5.628, 5.337, 7.411], [3.129, 3.28, 11.048], [3.78, 10.468, 5.345], [8.024, 10.294, 12.238], [1.427, 2.041, 12.441], [1.368, 9.842, 9.77], [5.524, 5.94, 20.645], [6.779, 2.438, 22.226], [8.67, 6.937, 14.185], [8.304, 0.754, 16.797], [8.247, 5.942, 20.831], [5.525, 2.439, 20.644], [5.487, 0.689, 22.601], [2.291, 6.413, 18.688], [5.485, 7.695, 22.6], [9.48, 0.666, 18.949], [9.728, 9.594, 16.744], [9.63, 2.357, 16.849], [0.232, 4.191, 22.593], [9.363, 7.69, 21.119], [1.693, 5.493, 15.026], [9.309, 7.939, 18.916], [9.618, 3.945, 19.021], [6.046, 9.51, 14.996], [2.524, 4.313, 16.41], [6.781, 9.437, 22.226], [6.999, 9.678, 17.252], [2.999, 2.441, 20.84], [5.528, 9.435, 20.643], [9.362, 4.19, 21.118], [0.233, 0.69, 22.593], [4.569, 10.125, 16.085], [8.249, 9.439, 20.832], [6.865, 6.674, 17.629], [7.473, 0.745, 14.922], [4.111, 7.693, 21.131], [9.962, 1.997, 14.047], [7.929, 7.688, 22.649], [2.674, 4.19, 22.653], [4.092, 7.464, 19.081], [5.486, 4.193, 22.601], [0.292, 7.49, 14.303], [7.926, 4.19, 22.645], [1.524, 9.439, 22.226], [4.09, 4.217, 19.078], [0.232, 7.69, 22.593], [4.374, 0.9, 18.794], [1.471, 0.451, 18.175], [5.311, 5.891, 18.513], [9.77, 5.232, 13.67], [0.263, 2.295, 18.514], [0.275, 5.934, 20.637], [1.177, 5.226, 17.607], [1.525, 5.938, 22.225], [6.781, 5.94, 22.226], [3.672, 5.823, 17.206], [7.036, 1.988, 17.644], [9.147, 6.445, 16.229], [9.362, 0.691, 21.12], [2.997, 9.443, 20.84], [2.673, 0.691, 22.655], [2.998, 5.942, 20.839], [0.272, 2.438, 20.638], [7.928, 0.689, 22.648], [4.113, 0.691, 21.132], [1.984, 2.801, 17.611], [8.331, 1.6, 13.075], [5.354, 2.62, 18.481], [8.225, 8.033, 17.204], [4.114, 4.193, 21.129], [6.597, 4.307, 18.682], [5.526, 3.336, 14.598], [6.874, 4.165, 15.691], [0.274, 9.436, 20.638], [8.245, 2.439, 20.832], [1.526, 2.44, 22.225], [2.671, 7.69, 22.654], [0.238, 9.432, 18.521], [8.24, 4.694, 10.709], [2.957, 0.942, 16.547], [2.843, 10.424, 12.056], [0.399, 9.33, 14.916], [8.029, 4.59, 12.822], [6.313, 10.142, 11.453], [5.531, 9.8, 18.636], [8.327, 4.418, 17.27], [0.111, 9.835, 11.989], [5.287, 7.631, 14.861], [2.898, 4.268, 13.208], [6.97, 2.987, 13.237], [8.91, 7.809, 12.421], [0.586, 6.676, 16.395], [1.487, 7.98, 17.91]]}, "structure_after_r2SCAN": {"cell_angstrom": [10.5, 10.5, 28.0], "elements": "O O Si O O O O O O O Si O O O Si Si O O Si Si O O Si Si O O Si O Si Si O Si Si Si Si Si O Si Si O Si O Si O O O O O Si O O O O O O Si O O O O O O O Si O O Si O O O O O O Hf Hf Hf O O O Hf O O O O O Hf O O O Hf Hf Hf O O O Hf O O O O O Hf O O O O O O O Hf O O O O Hf O Hf O O Hf Hf O O O Hf O O O O O Hf O Hf Hf Hf Hf O Hf O O O Hf O Hf O Th O Li Li Li Li Th O O Li O O Li O", "tags": "101000101101001011110110100000111000111111111010111100001000001000010111221122212111221111121222212112122121221211111212211122222221111211122221111111111111111", "positions_angstrom": [[8.632, 9.044, 10.137], [10.096, 2.97, 6.268], [1.538, 9.637, 11.378], [10.276, 7.886, 8.392], [8.275, 9.634, 7.748], [0.673, 5.413, 7.51], [8.78, 2.294, 11.094], [6.567, 9.819, 5.603], [0.965, 6.279, 9.933], [4.457, 5.156, 13.915], [7.968, 6.648, 6.617], [4.197, 3.151, 16.38], [10.433, 0.871, 7.813], [6.603, 4.826, 8.61], [4.106, 0.736, 12.613], [10.237, 1.318, 6.258], [6.82, 6.167, 13.476], [1.805, 3.101, 14.77], [4.467, 2.741, 10.428], [1.924, 6.544, 11.178], [8.426, 7.992, 5.762], [1.556, 1.83, 9.584], [5.27, 6.621, 13.724], [3.906, 7.888, 8.168], [1.932, 8.094, 11.576], [9.047, 0.356, 5.634], [1.273, 0.52, 8.644], [5.052, 3.951, 6.788], [8.095, 9.594, 6.136], [8.754, 8.41, 8.7], [3.397, 6.048, 10.712], [4.658, 7.06, 10.837], [1.528, 2.73, 10.944], [2.573, 0.771, 6.104], [4.541, 2.48, 7.239], [5.128, 10.182, 6.269], [1.261, 0.579, 14.73], [0.913, 1.982, 13.987], [9.024, 9.283, 11.692], [5.212, 10.174, 13.122], [6.658, 4.932, 10.193], [4.721, 7.444, 12.391], [0.556, 6.11, 13.823], [1.478, 5.746, 12.498], [7.667, 8.634, 15.012], [2.347, 10.496, 7.54], [4.05, 1.94, 13.684], [4.578, 6.407, 8.019], [9.34, 3.572, 10.301], [0.364, 3.84, 10.834], [6.099, 6.393, 10.559], [5.634, 3.804, 10.754], [7.896, 7.128, 8.187], [5.435, 1.147, 6.95], [3.135, 2.264, 6.443], [9.962, 4.317, 7.231], [4.789, 1.325, 11.191], [4.354, 2.448, 8.845], [2.32, 7.533, 7.929], [6.473, 6.124, 6.26], [8.878, 5.3, 6.507], [1.109, 0.936, 5.423], [4.339, 8.262, 9.733], [0.96, 6.769, 8.404], [9.624, 3.639, 8.678], [4.681, 8.892, 7.154], [5.628, 5.337, 7.411], [3.054, 3.333, 11.011], [3.78, 10.468, 5.345], [7.934, 10.367, 12.203], [1.331, 2.054, 12.389], [1.331, 9.858, 9.772], [5.222, 6.212, 20.546], [6.477, 2.71, 22.128], [8.509, 7.086, 14.134], [8.062, 0.986, 16.78], [7.946, 6.214, 20.733], [5.223, 2.71, 20.546], [5.185, 0.961, 22.502], [2.054, 6.65, 18.593], [5.184, 7.967, 22.502], [9.189, 0.915, 18.837], [9.476, 9.824, 16.666], [9.362, 2.608, 16.767], [-0.07, 4.462, 22.494], [9.062, 7.962, 21.021], [1.555, 5.678, 14.984], [9.026, 8.196, 18.841], [9.362, 4.191, 18.93], [5.844, 9.639, 15.033], [2.361, 4.512, 16.371], [6.48, 9.709, 22.128], [6.754, 9.857, 17.122], [2.698, 2.713, 20.742], [5.226, 9.707, 20.544], [9.06, 4.462, 21.02], [-0.069, 0.962, 22.495], [4.306, 10.215, 16.073], [7.947, 9.711, 20.734], [6.624, 6.903, 17.502], [7.266, 0.929, 14.875], [3.81, 7.965, 21.032], [9.799, 2.169, 13.946], [7.627, 7.96, 22.551], [2.372, 4.462, 22.554], [3.824, 7.738, 18.975], [5.184, 4.464, 22.503], [0.135, 7.631, 14.24], [7.625, 4.462, 22.546], [1.222, 9.711, 22.127], [3.794, 4.491, 18.966], [-0.07, 7.962, 22.495], [4.074, 1.155, 18.684], [1.2, 0.688, 18.13], [5.065, 6.168, 18.418], [9.624, 5.352, 13.662], [0.01, 2.533, 18.426], [-0.027, 6.206, 20.538], [0.981, 5.427, 17.535], [1.224, 6.21, 22.126], [6.479, 6.212, 22.127], [3.458, 6.084, 17.102], [6.752, 2.178, 17.601], [8.97, 6.646, 16.183], [9.061, 0.963, 21.022], [2.695, 9.715, 20.742], [2.371, 0.963, 22.557], [2.696, 6.214, 20.74], [-0.03, 2.71, 20.54], [7.627, 0.961, 22.549], [3.811, 0.963, 21.033], [1.726, 2.995, 17.502], [8.155, 1.69, 13.044], [5.092, 2.878, 18.41], [8.014, 8.237, 17.108], [3.812, 4.465, 21.03], [6.315, 4.557, 18.572], [5.366, 3.438, 14.518], [6.708, 4.268, 15.587], [-0.028, 9.707, 20.54], [7.943, 2.711, 20.733], [1.224, 2.712, 22.126], [2.37, 7.962, 22.555], [-0.022, 9.667, 18.44], [8.2, 4.745, 10.693], [2.748, 1.126, 16.523], [2.754, 10.463, 12.066], [0.192, 9.5, 14.876], [7.932, 4.678, 12.855], [6.197, 10.177, 11.481], [5.172, 9.998, 18.474], [8.093, 4.654, 17.196], [0.032, 9.881, 11.979], [5.137, 7.732, 14.864], [2.69, 4.353, 13.284], [6.806, 3.095, 13.149], [8.787, 7.874, 12.348], [0.401, 6.872, 16.32], [1.195, 8.195, 17.816]]}, "run_times": ["melt and quench of 2 cells with the learned potential PET-MAD, 64 runs (159 atoms): 2,558 to 6,768 s each on 4 vCPUs (AMD EPYC, Intel Xeon).", "r²SCAN relaxation, 128 runs (159 atoms): 116 to 1,027 s each on 16 vCPUs (AMD EPYC, Intel Xeon).", "HSE06 single point, 4 runs (159 atoms): 545 to 753 s each on 16 vCPUs (Intel Xeon)."]}